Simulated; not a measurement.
{"film": "amorphous In–Ga–Zn oxide (In:Ga:Zn = 1:4:1)", "defect": "one added H", "method": "Plane-wave PAW DFT in VASP 6.6.1, with the potentials In_d, Ga_d_GW, Zn, O and H, at 450 eV, in a periodic amorphous cell of about 72 metal atoms, made self-consistent at the one k-point (¼, ¼, ¼). Each run begins with a rough one in PBEsol, which in a charged cell gives a BRMIX warning, as it starts from neutral atoms. Every run is a single point at a structure that r²SCAN relaxed in our DFT code, in a cell that a learned potential had quenched. A defect's structure is a minimum from a search about one site. It needn't be the lowest there, nor its charge the stable one. The cell has one defect for about 100 O, and a uniform background cancels any charge. Its O are matched to the perfect film's by the least movement, which also names any vacant site, and a distance from the defect is from the nearest of that site and its H. The O K edge is the absorption of X-rays by one O's 1s electron, in the dipole approximation, as the mean of three polarisations. The cell is made self-consistent, without spin, with a whole 1s electron or half of one taken from that O and from the cell, in the meta-GGA r²SCAN or LAK. With that density held, the empty levels are found at four special k-points. A line's energy is its level, plus the cost in total energy of the whole hole in the same functional, plus one constant for each method, which puts crystalline ZnO's highest peak at 537.6 eV, the median of seven published spectra, which span 1.1 eV. Lines are Gaussians, 1 eV wide at half height, and there are no vibrations or excitations of a second electron. Everything is for 528 to 548 eV. The edge is where the cross-section first reaches 0.25 Mb, the mean energy is weighted by it, and a peak is a maximum that stands out by 3% of the highest. An initial-state shift is the depth of r²SCAN's 1s level with no hole, less the mean in the perfect cell. For that, the levels of the half of the atoms that lie furthest from the defect are aligned with the perfect cell's. The O is the hydroxyl's, or at a vacancy the one within 4 Å whose level the vacancy changes most, up or down. It's compared with the O at the same site of the perfect film. A film's spectrum would be the mean over all its O. The initial-state shifts aren't corrected for the charged defect's periodic images or background. In, Ga and Zn count as bonded to O within 2.65, 2.35 and 2.5 Å, and to H within 2.45, 2.2 and 2.25, and H to O within 1.3.", "film's_making": "The film is modelled by 8 cubic, periodic and stoichiometric cells of 174 atoms, with no surface and no hydrogen of their own. A learned potential cooled each from a melt, at 10 K/ps from 1,900 to 700 K, at no pressure. r²SCAN relaxed the cells to zero pressure, though a cube keeps a shear stress of about 1 GPa, and aged them: it put a vacancy (neutral, and +2) or a proton at each O, or a hydride beside each metal atom, relaxed, undid that and relaxed again, and kept any form that was over 0.04 eV lower with no O–O or metal–metal bond. A wider search can still find lower ones. A sputtered or ALD film isn't made so, and its structure may differ.", "known_errors": "At three sites in r²SCAN with a whole hole, a 3×3×3 mesh in place of the four k-points changed the cross-section by 1% on average, and moved the edge and peaks by at most 0.1 eV, though a faint peak can come or go. No larger cell was tried, and no second code has repeated a spectrum.", "lab_check": "Six measured peaks of crystalline β-Ga₂O₃, In₂O₃ and Mg(OH)₂ were compared with our nearest ones. On the scale that we had fixed beforehand, from the highest peaks of ZnO and MgO, r²SCAN's with a whole hole were 1.0 eV off on average, or 30% of the peaks' spacing, which misses our bar of 15%. That matched different peaks of MgO, so after seeing the spectra we set the scale here on ZnO alone. On it the miss is 0.5 eV (15%) with a whole hole in either functional, which is no fresh test. Half a hole does as well on the oxides, but gives no separate first peak in the hydroxide. The heights weren't checked, and we found no measured spectrum of a film like these or of a defect.", "series": "O K edges: added H atoms in amorphous In–Ga–Zn oxide (In:Ga:Zn = 1:4:1)", "cell": {"name": "cell 6, site 131", "atoms_with_no_defect": "In12 Ga48 Zn12 O102", "side_Å": 13.08, "film's_density_g/cm³": 5.53}, "charge": "+1", "hydrogen_is": "a hydroxyl", "atoms_within_4_Å_of_the_defect_or_described_below,_by_their_numbers_in_this_cell,_xyz_in_Å": "H 174: 0.00 0.00 0.00; O 113: 0.36 0.57 0.70; O 125: -0.45 0.26 -1.94; Ga 52: -0.88 1.95 0.89; O 142: -0.17 -2.16 0.83; Ga 14: 1.19 -0.66 -2.25; In 1: 0.91 -0.82 2.37; O 81: 2.47 0.45 -1.53; Zn 60: 2.37 1.75 -0.17; O 133: -0.96 2.84 -0.70; Ga 39: -1.80 -0.93 -2.43; O 73: 1.83 -2.25 -1.42; Ga 17: -0.74 2.10 -2.38; Ga 33: 1.42 -2.95 0.26; O 131: -2.53 1.51 1.65; Ga 41: -1.91 -2.57 1.16; O 150: -1.09 -2.54 -2.08; O 92: -2.94 -1.11 1.48; O 164: 2.45 -2.11 1.55; O 97: -0.83 -0.33 3.60; O 80: -0.20 3.02 2.19; O 168: -3.35 -0.41 -1.62; Ga 53: -2.47 0.04 2.85; O 75: 2.00 0.84 3.13; O 170: 2.28 2.93 1.29", "O": "atom 113", "is": "a hydroxyl's O", "neighbours_(and_how_many_O_each_metal_has)": "Ga at 1.87 Å (4 O), In at 2.24 Å (6 O), Zn at 2.49 Å (4 O); H at 0.973 Å", "from_the_defect_Å": 0.97, "in_the_perfect_film": "Ga at 1.81 Å (4 O), Zn at 2.03 Å (4 O), In at 2.12 Å (6 O)", "moved_from_there_Å": 0.21, "initial-state_shift_in_r²SCAN_eV": 1.62, "of_which_the_change_from_the_perfect_film_eV": 1.82, "absorption_in_the_perfect_film": {"cross-section_in_Mb_at_every_0.5_eV_from_528_eV": {"r²SCAN, whole hole": "0.00 0.00 0.00 0.00 0.00 0.01 0.07 0.15 0.29 0.57 0.95 1.12 1.09 1.04 0.79 0.56 0.53 0.54 0.58 0.68 0.74 0.69 0.63 0.59 0.58 0.59 0.56 0.57 0.52 0.44 0.44 0.45 0.43 0.39 0.36 0.33 0.29 0.28 0.29 0.30 0.30", "r²SCAN, half a hole": "0.00 0.00 0.00 0.00 0.01 0.03 0.07 0.14 0.27 0.49 0.73 0.90 1.15 1.26 0.98 0.74 0.65 0.62 0.69 0.84 0.88 0.82 0.78 0.75 0.72 0.69 0.71 0.74 0.65 0.58 0.57 0.58 0.54 0.49 0.43 0.37 0.34 0.33 0.34 0.34 0.34", "LAK, whole hole": "0.00 0.00 0.00 0.00 0.00 0.02 0.08 0.16 0.32 0.63 0.99 1.10 1.05 0.96 0.70 0.53 0.52 0.52 0.55 0.66 0.71 0.66 0.62 0.59 0.58 0.58 0.56 0.56 0.50 0.42 0.41 0.43 0.42 0.38 0.35 0.32 0.29 0.29 0.29 0.30 0.31"}, "peaks_in_eV_(and_Mb)": {"r²SCAN, whole hole": "533.5 (1.13), 538.0 (0.74)", "r²SCAN, half a hole": "534.4 (1.27), 537.9 (0.88), 541.4 (0.74)", "LAK, whole hole": "533.4 (1.10), 537.9 (0.71)"}, "edge_eV": {"r²SCAN, whole hole": 531.9, "r²SCAN, half a hole": 531.95, "LAK, whole hole": 531.84}, "mean_energy_eV": {"r²SCAN, whole hole": 538.43, "r²SCAN, half a hole": 538.78, "LAK, whole hole": 538.41}}, "absorption_with_the_defect": {"cross-section_in_Mb_at_every_0.5_eV_from_528_eV": {"r²SCAN, whole hole": "0.00 0.00 0.00 0.00 0.00 0.00 0.00 0.00 0.00 0.00 0.02 0.08 0.18 0.44 0.91 1.39 1.56 1.38 1.12 0.94 0.97 0.97 0.87 0.86 0.86 0.73 0.64 0.58 0.54 0.50 0.45 0.41 0.41 0.38 0.36 0.37 0.38 0.39 0.39 0.35 0.29", "r²SCAN, half a hole": "0.00 0.00 0.00 0.00 0.00 0.00 0.00 0.00 0.00 0.00 0.02 0.06 0.15 0.31 0.60 0.89 1.09 1.20 1.04 0.84 0.92 1.00 1.04 1.25 1.29 1.08 0.93 0.86 0.79 0.70 0.61 0.57 0.53 0.49 0.49 0.51 0.51 0.51 0.47 0.38 0.32", "LAK, whole hole": "0.00 0.00 0.00 0.00 0.00 0.00 0.00 0.00 0.00 0.00 0.03 0.09 0.18 0.42 0.88 1.41 1.62 1.41 1.12 0.89 0.86 0.91 0.84 0.80 0.83 0.73 0.64 0.57 0.54 0.50 0.45 0.41 0.40 0.38 0.34 0.35 0.36 0.38 0.39 0.36 0.30"}, "peaks_in_eV_(and_Mb)": {"r²SCAN, whole hole": "535.9 (1.56), 538.2 (0.99)", "r²SCAN, half a hole": "536.5 (1.20), 539.8 (1.32)", "LAK, whole hole": "535.9 (1.63), 538.4 (0.91)"}, "edge_eV": {"r²SCAN, whole hole": 534.18, "r²SCAN, half a hole": 534.34, "LAK, whole hole": 534.21}, "mean_energy_eV": {"r²SCAN, whole hole": 539.45, "r²SCAN, half a hole": 540.21, "LAK, whole hole": 539.43}}, "change_from_the_perfect_film_eV": {"edge": {"r²SCAN, whole hole": 2.28, "r²SCAN, half a hole": 2.39, "LAK, whole hole": 2.37}, "mean energy": {"r²SCAN, whole hole": 1.02, "r²SCAN, half a hole": 1.43, "LAK, whole hole": 1.03}}, "run_times": ["r²SCAN ground state, with core levels and field gradients, in VASP, 2 runs (174 to 175 atoms): 579 to 755 s each on 16 vCPUs (AMD EPYC, Intel Xeon).", "r²SCAN single point with a core hole, and its absorption at that density, in VASP, 2 runs (174 to 175 atoms): 2,125 to 2,521 s each on 16 vCPUs (AMD EPYC).", "r²SCAN single point with half a core hole, and its absorption at that density, in VASP, 2 runs (174 to 175 atoms): 2,489 to 2,690 s each on 16 vCPUs (AMD EPYC, Intel Xeon).", "LAK single point with a core hole, and its absorption at that density, in VASP, 2 runs (174 to 175 atoms): 2,338 to 2,837 s each on 16 vCPUs (AMD EPYC).", "LAK ground state, with core levels and field gradients, in VASP, 2 runs (174 to 175 atoms): 673 to 875 s each on 16 vCPUs (Intel Xeon)."]}